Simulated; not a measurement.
{"formula": "SrCuAgSi2", "space_group": "I-4m2", "property": "orbital make-up of the electronic states", "method": {"name": "r²SCAN, with Löwdin's projections of the states", "program": "our DFT code", "known_error": "In our tests on 61 crystals, our DFT code and VASP agreed within 0.05 eV on a centre and 1 point on a share nine times in ten, but another choice of orbitals often changes a share by 10 to 60% of itself, and typically moves a centre by 0.1 eV, or by 0.3 for an early metal's d and 0.7 for a metal's p."}, "notes": ["Our DFT code projects the states on free atoms' orbitals, made orthogonal by Löwdin's method, and our own script averages over energy, so counts and shares are approximate.", "A shell's centre is the mean energy of the middle 80% of its filled states, over all its element's atoms, and its marks are the means around their 10% and 90% points. Its count includes its share of the bonds, so a formally empty shell has one too.", "Energies are from the Fermi level, and states are counted down to −12 eV, or −17 for Si 3p. A shell may have gaps between its marks, so its centre is a mean and needn't be a level. Weight in a distant band can pull a mark far out, and the centre too.", "Densities of states are of both spins, and are converged to about 5%, except beside narrow peaks and in dips. Those at the Fermi level are averaged over about 0.1 eV, so beside a steep edge they take in its tail.", "The rest of the states lies in shells that aren't named, such as most elements' outer s, or in no orbital, as between the atoms. Most metals' empty p shells aren't projected on, so their neighbours' counts and shares take in part of that weight.", "The empty d shell of Sr is projected on for the shares, and not for the counts.", "The d shell of Sr is wide enough to take in part of the neighbours' states, so its weight at the Fermi level can be too high."], "structure": {"cell": {"a": 4.291, "c": 10.191}, "sites": [["Sr", "2a", 0, 0, 0], ["Cu", "2c", 0, 0.5, 0.25], ["Ag", "2d", 0, 0.5, 0.75], ["Si", "4e", 0, 0, 0.3833]], "relaxed_in": "r²SCAN", "starting_structure": "a calculated one from the Open Quantum Materials Database"}, "values": {"filled_shells": {"Cu 3d": {"electrons_per_atom": 9.7, "centre_eV": -3.1, "lower_mark_eV": -3.7, "upper_mark_eV": -2.0}, "Ag 4d": {"electrons_per_atom": 9.7, "centre_eV": -5.58, "lower_mark_eV": -6.4, "upper_mark_eV": -4.0}, "Si 3p": {"electrons_per_atom": 3.5, "centre_eV": -2.84, "lower_mark_eV": -6.3, "upper_mark_eV": -0.6}}, "states_at_the_fermi_level_per_eV_per_atom": 0.31, "mean_states_per_eV_per_atom_in_ranges_from_the_fermi_level": {"−1.5 to 0 eV": 0.48, "−0.3 to 0 eV": 0.31, "0 to 0.3 eV": 0.3, "0 to 1.5 eV": 0.23}, "shares_at_the_fermi_level_percent": {"Si 3p": 53, "Sr 4d": 18, "Cu 3d": 8, "Ag 4d": 5, "the rest": 16}, "states_at_the_fermi_level_per_eV_per_atom_of_its_element": {"Sr 4d": 0.28, "Cu 3d": 0.12, "Ag 4d": 0.079, "Si 3p": 0.4}}, "ground_state": {"method": "r²SCAN", "program": "our DFT code", "energy_above_hull_meV_per_atom": 49, "magnetic_order": "none"}, "notes_on_the_results": {"notes": ["Within 1.5 eV of the Fermi level the density of states, per eV and atom and averaged over about 0.1 eV, is highest (0.63) at −0.95 eV. It stays above half of that from −2.28 to −0.18 eV, which reaches beyond those 1.5 eV. Within 1.5 eV of the Fermi level it is lowest (0.14) at the upper end of that range."]}, "run_times": {"this_property": ["Our DFT code, r²SCAN single point with density of states, 2 runs (5 atoms, 9×9×9 k-mesh, 17×17×17 k-mesh for the density of states): 42 to 48 s each on 4 vCPUs (AMD EPYC).", "Of these, the runs added for the analysis of the shells (methods run: r²SCAN) used 2.8 vCPU-minutes.", "Of these, the runs added for the analysis of the Fermi level (methods run: r²SCAN) used 3.2 vCPU-minutes.", "A calculation may also rest on runs that weren't added for it."]}}